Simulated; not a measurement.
{"formula": "BaSc2F8", "space_group": "C2/m", "property": "lattice thermal conductivity", "of": {"temperature_K": 600}, "method": {"name": "the phonons' Boltzmann equation with three-phonon, four-phonon and isotope scattering, and wave-like tunnelling between branches, on forces from r²SCAN", "program": "The DFT code, phono3py 4.13 and FourPhonon 1.3, with our own scripts for the force constants", "known_error": "In our tests near 300 K, some in PBEsol, crystals that were too anharmonic for this method or had imaginary modes came out at 0.3 to 4 times the measured value."}, "notes": ["The crystal is taken as perfectly ordered, and any mixing of its elements on one kind of site, as in a solid solution, would usually lower the conductivity, and greatly if their masses differ widely.", "An element's sites are numbered in the order in which the structure lists them.", "Wavevectors q are in the reciprocal axes of the conventional cell. After ≡ comes the shortest equivalent one.", "The remaining notes are on the crystal's structure and ground state.", "The gap of a halide in r²SCAN is typically 25 to 35% too narrow, by our tests."], "caution": "Some of these results are doubtful; see the notes after them.", "values": {"conductivity_W_per_m_K": null}, "structure": {"cell": {"a": 6.61, "b": 10.093, "c": 4.097, "beta": 98.14}, "sites": [["Ba", "2a", 0, 0, 0], ["Sc", "4h", 0, 0.3265, 0.5], ["F", "4g", 0, 0.2697, 0], ["F", "4i", 0.4043, 0, 0.2348], ["F", "8j", 0.1893, 0.1429, 0.5566]], "relaxed_in": "r²SCAN", "starting_structure": "a calculated one from the Alexandria database"}, "ground_state": {"method": "r²SCAN", "program": "dft", "energy_above_hull_meV_per_atom": 16, "magnetic_order": "none"}, "notes_on_the_results": {"notes": ["The conductivity isn't settled, since at 600 K the calculated widths of its phonons are on average 9.2% of their frequencies, and we trust this perturbation theory only up to 8%. The fitted force constants give no imaginary phonon.", "The solution itself came to 1.96 W/(m K), as a mean over directions. That and the figures below may be far off, and count as no values. In our tests, crystals that were too anharmonic mostly came out at 0.4 to 0.9 times their measured conductivities, but CuI at 4 times. The force constants were fitted to the forces in 128 randomly displaced supercells, with Born charges found by perturbation theory with r²SCAN.", "By direction, the solution came to 2.06 W/(m K) along a, 1.75 along b and 2.14 along c, and its principal values are 1.75, 1.84 and 2.30. The lowest lies along b.", "The heat capacity is 3.23 MJ/(m³ K). In displacements as large as classical thermal motion's, the cubic forces are 24% of the harmonic ones. The strongest bonds set that figure, which says little of a loosely held atom. Over all the modes, most of which carry little heat, the phonons' widths are on average 9.2% of their frequencies. Four-phonon collisions make 12% of the scattering of those that carry the heat.", "Half of the heat is carried by phonons below 77 cm⁻¹, and nine tenths below 289, in a spectrum that reaches 543. Half is carried by free paths of over 3.3 nm, in modes that hold 1.4% of the heat capacity. Half is carried by phonons that are faster than 2.7 km/s, and half by those that live longer than 1.3 ps. These medians follow whichever modes still carry the heat, so more scattering can raise them.", "By frequency, in steps of 50 cm⁻¹ from zero, the shares of the heat are 29, 33, 11, 7, 5, 5, 3 and 2%, with 3% above 400. By branch, counted from the lowest at each wavevector, the first 6 carry 17, 25, 21, 3, 3 and 3%, and the other 27 together 27%.", "These are the 8 modes with the largest shares of the heat on this mesh of 770 wavevectors, each with its number of equivalent wavevectors, its frequency, speed and lifetime, and their joint share: branch 3 at q = (0, 1/5, 0), ×2, 42 cm⁻¹, 6.3 km/s, 5.0 ps, 2.3%; branch 3 at q = (0, 0, 1/11), ×2, 45 cm⁻¹, 5.8 km/s, 5.1 ps, 2.3%; branch 2 at q = (0, 0, 1/11), ×2, 26 cm⁻¹, 3.5 km/s, 13 ps, 2.2%; branch 3 at q = (1/7, 0, 0), ×2, 48 cm⁻¹, 6.2 km/s, 4.2 ps, 2.1%; branch 2 at q = (1/7, 0, 0), ×2, 25 cm⁻¹, 3.5 km/s, 13 ps, 2.0%; branch 3 at q = (0, 1/5, 1/11), ×4, 61 cm⁻¹, 5.7 km/s, 2.8 ps, 1.9%; branch 2 at q = (0, 1/5, 0), ×2, 22 cm⁻¹, 3.3 km/s, 11 ps, 1.4%; branch 1 at q = (1/7, 1/5, 0), ×4, 32 cm⁻¹, 3.2 km/s, 6.3 ps, 1.4%. The modes nearest Γ also stand for the longer waves that the mesh misses, so their shares, and those of the lowest frequencies, depend on the mesh.", "It would be 9% higher without four-phonon scattering, the same with one isotope of each element, and the same by relaxation times. Tunnelling between modes gives 41% of it, or 0.81 W/(m K), which is left out of the shares of the heat above. Our own correction for the longest sound waves, which phono3py's mesh samples poorly, gives 7% of the conductivity. In grains of 100 nm, whose walls scatter every phonon, it is 1.86 W/(m K), or 95% as much. That includes 0.81 W/(m K) of tunnelling, which was calculated again with the walls' scattering added to the modes' widths. Of the heat in those grains, tunnelling aside, half is carried below 84 cm⁻¹ and nine tenths below 297, and the lowest three branches carry 60%. With tunnelling, the conductivity within such a grain is 1.96 W/(m K) along a, 1.66 along b and 2.02 along c. Tunnelling isn't calculated again for the mean values without four-phonon scattering and with one isotope of each element, but is held at 0.81 W/(m K).", "By the fitted force constants, the lowest optical mode at Γ is 111 cm⁻¹, with 98% of its kinetic energy on F (46% on F1 and 39% on F3); and the lowest mode of the waves that double the cell, at the zone-boundary point q = (1, 0, 0) ≡ (0, 1, 0), is 62 cm⁻¹, moving the atoms mostly along a, with 72% of its kinetic energy on Ba and 20% on F (11% on F2). A mode can be low because its atoms are heavy, so these shares needn't show which atom is held most loosely.", "At 600 K its phonons are strongly damped. Heat then also shifts their frequencies, which is left out, and can change the value by a third or more.", "A separate calculation of its harmonic spectrum, by frozen waves, found no imaginary mode at its own wavevectors."]}, "run_times": {"this_property": ["Drawing of randomly displaced supercells: 2 s on 4 vCPUs (AMD EPYC).", "r²SCAN single point, 106 runs: from 7 s (33 atoms, 4 k-points) to 29 s (55 atoms, 6 k-points) on 4 vCPUs (AMD EPYC), summing to 25 min.", "r²SCAN single point, 26 runs (55 atoms): from 6 s to 10 s (both of those: 2×2×2 k-mesh) on 16 vCPUs (AMD EPYC), summing to 3.5 min.", "r²SCAN DFPT permittivity and Born charges with their ground state (11 atoms, 80 k-points, further k-points of its own for the field's response): 10 s on 16 vCPUs (AMD EPYC).", "phono3py and FourPhonon, phonon Boltzmann transport with three-phonon scattering and randomly sampled four-phonon processes, after a fit of force constants to given forces (11 atoms, 770 three-phonon q-points): 5.7 min on 16 vCPUs (AMD EPYC).", "Together these used 4.1 vCPU-hours."]}}